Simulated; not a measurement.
{"formula": "NiRh2F11", "space_group": "Iba2", "property": "orbital make-up of the electronic states", "method": {"name": "r²SCAN+U+rVV10 (U = 2.4 eV on Ni), with Löwdin's projections of the states", "program": "our DFT code", "known_error": "In our tests on eleven compounds of Cr to Ni, VASP's U, which acts on other orbitals than our DFT code's, gave the d states 1 to 9 points more of the valence edge, in one made the lowest empty state another band's, and moved the d states' centre up by up to 0.4 eV and the anion's p down by up to 0.6 in the five where those were compared, while another choice of orbitals often changes a share by 10 to 60% of itself."}, "notes": ["Our DFT code projects the states on free atoms' orbitals, made orthogonal by Löwdin's method, and our own script averages over energy, so counts and shares are approximate.", "A shell's centre is the mean energy of the middle 80% of its filled states, over all its element's atoms, and its marks are the means around their 10% and 90% points. Its count includes its share of the bonds, so a formally empty shell has one too.", "What a shell has below the lowest energy that is counted, as in the 2s bands of N, O and F, is left out, so its count can be short.", "Energies are from the valence-band top, and states are counted down to −12 eV. A shell may have gaps between its marks, so its centre is a mean and needn't be a level. Weight in a distant band can pull a mark far out, and the centre too.", "The U lowers the filled states of the shell that it acts on and raises the empty ones, so these figures depend on its size.", "The shares of the highest filled and the lowest empty state are means over any states that are degenerate with them. Those within 0.3 eV can differ, since a flatter band nearby can outweigh that state.", "The rest of the states lies in shells that aren't named, such as most elements' outer s, or in no orbital, as between the atoms. Most metals' empty p shells aren't projected on, so their neighbours' counts and shares take in part of that weight.", "The remaining notes are on the crystal's structure and ground state.", "r²SCAN+U+rVV10 can choose the wrong magnetic order, or give one to a crystal that really has none.", "With a U, an order of the d orbitals can distort a crystal far more than it really does."], "caution": "The crystal's structure or ground state is in some doubt; see the notes after the results.", "structure": {"cell": {"a": 7.462, "b": 10.775, "c": 9.412}, "sites": [["Ni", "4a", 0, 0, 0], ["Rh", "8c", 0.1902, 0.4073, 0.1899], ["F", "4b", 0, 0.5, 0.2904], ["F", "8c", 0.0471, 0.3854, 0.0342], ["F", "8c", 0.1109, 0.2626, 0.2698], ["F", "8c", 0.1201, 0.1617, 0.5786], ["F", "8c", 0.1511, 0.0714, 0.8511], ["F", "8c", 0.2037, 0.0576, 0.1238]], "relaxed_in": "r²SCAN+U+rVV10 (U = 2.4 eV on Ni)", "starting_structure": "a calculated one from the Alexandria database"}, "values": {"filled_shells": {"Ni 3d": {"electrons_per_atom": 8.1, "centre_eV": -2.83, "lower_mark_eV": -5.6, "upper_mark_eV": -1.2}, "Rh 4d": {"electrons_per_atom": 6.5, "centre_eV": -3.9, "lower_mark_eV": -6.8, "upper_mark_eV": -0.3}, "F 2p": {"electrons_per_atom": 5.5, "centre_eV": -3.69, "lower_mark_eV": -6.2, "upper_mark_eV": -1.6}}, "shares_within_0.3_eV_of_the_valence_band_top_percent": {"Rh 4d": 55, "F 2p": 42, "Ni 3d": 2, "the rest": 2}, "shares_within_0.3_eV_of_the_conduction_band_bottom_percent": {"Rh 4d": 57, "F 2p": 40, "Ni 3d": 2, "the rest": 2}, "shares_of_the_highest_filled_state_percent": {"Rh 4d": 51, "F 2p": 41, "Ni 3d": 7, "the rest": 1}, "shares_of_the_lowest_empty_state_percent": {"Rh 4d": 59, "F 2p": 38, "Ni 3d": 1, "the rest": 2}, "other_spins_edge_below_the_valence_band_top_eV": 0.41, "other_spins_edge_above_the_conduction_band_bottom_eV": 1.9, "top_and_bottom_have_opposite_spins": false}, "ground_state": {"method": "r²SCAN+U+rVV10", "program": "our DFT code", "energy_above_hull_meV_per_atom": 83, "magnetic_order": "ferromagnetic", "kind_of_order_is_decided_in_this_method": false}, "notes_on_the_results": {"notes": ["The remaining notes are on the crystal's structure and ground state.", "The crystal's relaxation began in space group Ibam with 28 atoms in the primitive cell, and didn't keep that symmetry.", "The magnetic order is undecided, since an order that lay near or below parallel spins in rougher runs has no final run on this structure.", "The electrons with a U may settle in several states, and this is the lowest that a search found in this cell.", "The crystal has moments on Rh, which has no U, and in our tests on such compounds so narrow a gap in r²SCAN+U+rVV10 was typically a seventh of HSE06's.", "The ground state leaves out spin–orbit coupling, which is strong on Rh, and can change or remove the moments, and with them the order and any gap."]}, "run_times": {"this_property": ["Our DFT code, r²SCAN+U+rVV10 single point with density of states (56 atoms, 36 k-points, 288-point k-mesh for the density of states, spin-polarised): 18 min on 16 vCPUs (AMD EPYC)."]}}